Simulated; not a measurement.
{"material": "In₀.₁₈₇₅Al₀.₅Ga₀.₃₁₂₅N/GaN on GaN(0001)", "family": "junctions of wurtzite nitrides and oxides", "design": {"substrate": "GaN", "face": "0001", "first": "In0.1875Al0.5Ga0.3125N", "second": "GaN"}, "junction": "In₀.₁₈₇₅Al₀.₅Ga₀.₃₁₂₅N/GaN on GaN(0001)", "substrate": "GaN", "face": "0001", "method": "VASP. Each layer is strained to the substrate's lattice and relaxed in r²SCAN+rVV10. Its band edges are HSE06's, plus the shift that spin–orbit coupling gives the valence edge in r²SCAN. A superlattice of the two, relaxed in r²SCAN, lines them up. An alloy's conduction edge is the centre of its lowest unfolded valley.", "check_against_measurements": {"summary": "Against ten measured wurtzite junctions, all with GaN or ZnO as one side, changes in the barrier for holes were worse than predicting none. That comes from ScAlN on GaN, which missed a second-hand value (Jin et al., 2020, as quoted by Lonergan et al., 2026) by 0.79 eV. Our DFT code gives the same barrier within 0.01, and the cause is unchecked. Scandium was left out of these rules after that was seen. The other nine missed by 0.07 on average, where their measured barriers average only 0.11 and none is over 0.25, so they miss the bar too. Of four barriers for electrons, two came out at about half the measured value, and one at over twice it. Larger barriers are unchecked, and the gaps weren't scored.", "properties": {"barrier for electrons": {"bar": "missed, with only four measured junctions against the six needed, which were 0.18 eV off on barriers that average 0.33", "least_change_taken_as_resolved": "0.35 eV"}, "barrier for holes": {"bar": "missed, with an error in a change of 0.25 eV, or 0.09 without one junction with scandium, where predicting no change has 0.17 and the bar is half of that", "least_change_taken_as_resolved": "0.35 eV"}}, "failed": {"barrier for holes, counting one junction with scandium, which was then left out of the family": "an error in a change of 0.25 eV, against a bar of 0.09 and 0.17 for predicting no change"}}, "limits": "The atoms are at rest and the interfaces abrupt. Each layer is taken as coherent and uniform, whether or not it could be grown so. This method's gaps are mostly too small, by up to about 0.3 eV in cubic III–V compounds, 0.5 in cubic II–VI ones and 0.9 in ZnO, so it can close a narrow gap that is really open. On this polar face the layers' polarisation gives them fields. The barriers are the steps at the interfaces, without those. An alloy's small cell can split its top valence bands without any strain, which lifts its valence edge. The small cell also mixes the valleys, so the conduction edge can lie 0.3 eV above the cell's lowest level, and is then uncertain by about 0.1. The line-up is the mean over two cuts of the alloy's cell, of which the first is shown.", "definition": "A barrier is the step in energy that a carrier meets in passing from the first layer into the second, as the mean of the superlattice's two interfaces. For electrons it is the second layer's conduction edge less the first's, and for holes the first layer's valence edge less the second's.", "barriers_eV": {"HSE06": {"electrons": -0.015, "holes": -0.131}, "HSE06 with spin–orbit coupling": {"electrons": -0.015, "holes": -0.131}}, "alignment_as_calculated": "of type I, with both carriers in the second layer, though its smaller barrier is near enough to zero for the method's error to change the type", "fields_along_0001_in_the_superlattices_layers_MV_per_cm": [0.1, -0.5], "first_layer": {"material": "In0.1875Al0.5Ga0.3125N", "cell": "one special quasirandom structure of 32 atoms", "unstrained_a_by_Vegards_law_A": 3.209, "mean_strain_in_plane_percent": -0.84, "strain_along_growth_axis_percent": 0.8, "mean_tensile_stress_in_plane_GPa": -3.3, "mean_bond_lengths_A": {"Al–N": 1.904, "Ga–N": 1.951, "In–N": 2.094}, "band_gap_eV": {"HSE06": 3.371, "HSE06 with spin–orbit coupling": 3.369}, "HSE06_valleys_above_conduction_edge_eV": {"Γ": [0.0], "U": [1.97, 1.9, 1.91], "K": [2.52], "M": [2.86, 2.9, 2.83]}, "r2SCAN_splitting_of_top_two_valence_bands_by_strain_and_the_cells_low_symmetry_eV": 0.08, "structure_before_relaxing": {"cell_A": [[6.364, 0.0, 0.0], [-3.182, 5.511, 0.0], [0.0, 0.0, 10.403]], "symbols": ["Al", "N", "Ga", "N", "Al", "N", "Ga", "N", "Al", "N", "In", "N", "Al", "N", "Ga", "N", "Al", "N", "Al", "N", "Ga", "N", "In", "N", "Al", "N", "Al", "N", "In", "N", "Ga", "N"], "positions_A": [[0.0, 1.837, 1.3], [0.0, 1.837, 3.251], [1.591, 0.919, 3.901], [1.591, 0.919, 0.65], [0.0, 1.837, 6.502], [0.0, 1.837, 8.452], [1.591, 0.919, 9.102], [1.591, 0.919, 5.851], [-1.591, 4.593, 1.3], [-1.591, 4.593, 3.251], [0.0, 3.674, 3.901], [0.0, 3.674, 0.65], [-1.591, 4.593, 6.502], [-1.591, 4.593, 8.452], [0.0, 3.674, 9.102], [0.0, 3.674, 5.851], [3.182, 1.837, 1.3], [3.182, 1.837, 3.251], [4.773, 0.919, 3.901], [4.773, 0.919, 0.65], [3.182, 1.837, 6.502], [3.182, 1.837, 8.452], [4.773, 0.919, 9.102], [4.773, 0.919, 5.851], [1.591, 4.593, 1.3], [1.591, 4.593, 3.251], [3.182, 3.674, 3.901], [3.182, 3.674, 0.65], [1.591, 4.593, 6.502], [1.591, 4.593, 8.452], [3.182, 3.674, 9.102], [3.182, 3.674, 5.851]]}, "structure_after_relaxing": {"cell_A": [[6.364, 0.0, 0.0], [-3.182, 5.511, 0.0], [0.0, 0.0, 10.433]], "symbols": ["Al", "N", "Ga", "N", "Al", "N", "Ga", "N", "Al", "N", "In", "N", "Al", "N", "Ga", "N", "Al", "N", "Al", "N", "Ga", "N", "In", "N", "Al", "N", "Al", "N", "In", "N", "Ga", "N"], "positions_A": [[0.015, 1.816, 1.326], [-0.008, 1.712, 3.185], [1.581, 0.901, 3.899], [1.599, 0.923, 0.677], [0.003, 1.837, 6.496], [0.082, 1.878, 8.387], [1.587, 0.929, 9.116], [1.556, 0.888, 5.883], [-1.606, 4.601, 1.273], [-1.717, 4.639, 3.14], [-0.025, 3.674, 3.896], [-0.007, 3.658, 0.743], [-1.604, 4.588, 6.532], [-1.61, 4.589, 8.463], [-0.021, 3.649, 9.17], [-0.124, 3.615, 6.001], [3.165, 1.835, 1.362], [3.199, 1.854, 3.265], [4.79, 0.926, 3.835], [4.761, 0.922, 0.884], [3.19, 1.859, 6.426], [3.082, 1.902, 8.384], [4.755, 0.964, 9.207], [4.822, 1.049, 5.746], [1.607, 4.581, 1.33], [1.712, 4.65, 3.227], [3.203, 3.683, 3.843], [3.187, 3.649, 0.724], [1.631, 4.603, 6.528], [1.588, 4.491, 8.629], [3.187, 3.653, 9.189], [3.33, 3.661, 5.733]]}}, "second_layer": {"material": "GaN", "cell": "four atoms", "unstrained_a_by_Vegards_law_A": 3.182, "mean_strain_in_plane_percent": 0.0, "strain_along_growth_axis_percent": -0.0, "mean_tensile_stress_in_plane_GPa": 0.0, "mean_bond_lengths_A": {"Ga–N": 1.947}, "band_gap_eV": {"HSE06": 3.224, "HSE06 with spin–orbit coupling": 3.223}, "HSE06_valleys_above_conduction_edge_eV": {"Γ": [-0.0], "U": [2.18, 2.18, 2.18], "K": [3.11], "M": [3.15, 3.15, 3.15]}, "r2SCAN_splitting_of_top_two_valence_bands_eV": 0.004, "structure_before_relaxing": {"cell_A": [[3.182, 0.0, 0.0], [-1.591, 2.756, 0.0], [0.0, 0.0, 5.181]], "symbols": ["Ga", "N", "Ga", "N"], "positions_A": [[0.0, 1.837, 1.295], [0.0, 1.837, 3.238], [1.591, 0.919, 3.886], [1.591, 0.919, 0.648]]}, "structure_after_relaxing": {"cell_A": [[3.182, 0.0, 0.0], [-1.591, 2.756, 0.0], [0.0, 0.0, 5.181]], "symbols": ["Ga", "N", "Ga", "N"], "positions_A": [[0.0, 1.837, 1.291], [0.0, 1.837, 3.243], [1.591, 0.919, 3.881], [1.591, 0.919, 0.652]]}}, "superlattice_before_relaxing": {"cell_A": [[6.364, 0.0, 0.0], [-3.182, 5.511, 0.0], [0.0, 0.0, 31.192]], "symbols": ["Al", "N", "Ga", "N", "Al", "N", "Ga", "N", "Al", "N", "In", "N", "Al", "N", "Ga", "N", "Al", "N", "Al", "N", "Ga", "N", "In", "N", "Al", "N", "Al", "N", "In", "N", "Ga", "N", "Al", "N", "Ga", "N", "Al", "N", "In", "N", "Al", "N", "Al", "N", "Al", "N", "Al", "N", "Ga", "N", "Ga", "N", "Ga", "N", "Ga", "N", "Ga", "N", "Ga", "N", "Ga", "N", "Ga", "N", "Ga", "N", "Ga", "N", "Ga", "N", "Ga", "N", "Ga", "N", "Ga", "N", "Ga", "N", "Ga", "N", "Ga", "N", "Ga", "N", "Ga", "N", "Ga", "N", "Ga", "N", "Ga", "N", "Ga", "N", "Ga", "N"], "positions_A": [[0.015, 1.816, 1.326], [-0.008, 1.712, 3.185], [1.581, 0.901, 3.899], [1.599, 0.923, 0.677], [0.003, 1.837, 6.496], [0.082, 1.878, 8.387], [1.587, 0.929, 9.116], [1.556, 0.888, 5.883], [-1.606, 4.601, 1.273], [-1.717, 4.639, 3.14], [-0.025, 3.674, 3.896], [-0.007, 3.658, 0.743], [-1.604, 4.588, 6.532], [-1.61, 4.589, 8.463], [-0.021, 3.649, 9.17], [-0.124, 3.615, 6.001], [3.165, 1.835, 1.362], [3.199, 1.854, 3.265], [4.79, 0.926, 3.835], [4.761, 0.922, 0.884], [3.19, 1.859, 6.426], [3.082, 1.902, 8.384], [4.755, 0.964, 9.207], [4.822, 1.049, 5.746], [1.607, 4.581, 1.33], [1.712, 4.65, 3.227], [3.203, 3.683, 3.843], [3.187, 3.649, 0.724], [1.631, 4.603, 6.528], [1.588, 4.491, 8.629], [3.187, 3.653, 9.189], [3.33, 3.661, 5.733], [0.015, 1.816, 11.759], [-0.008, 1.712, 13.619], [1.581, 0.901, 14.332], [1.599, 0.923, 11.11], [-1.606, 4.601, 11.706], [-1.717, 4.639, 13.573], [-0.025, 3.674, 14.33], [-0.007, 3.658, 11.176], [3.165, 1.835, 11.795], [3.199, 1.854, 13.698], [4.79, 0.926, 14.268], [4.761, 0.922, 11.317], [1.607, 4.581, 11.764], [1.712, 4.65, 13.66], [3.203, 3.683, 14.276], [3.187, 3.649, 11.157], [0.0, 1.837, 16.94], [-0.0, 1.837, 18.892], [1.591, 0.919, 19.531], [1.591, 0.919, 16.302], [0.0, 1.837, 22.121], [-0.0, 1.837, 24.073], [1.591, 0.919, 24.712], [1.591, 0.919, 21.483], [0.0, 1.837, 27.302], [-0.0, 1.837, 29.254], [1.591, 0.919, 29.893], [1.591, 0.919, 26.664], [-1.591, 4.593, 16.94], [-1.591, 4.593, 18.892], [-0.0, 3.674, 19.531], [0.0, 3.674, 16.302], [-1.591, 4.593, 22.121], [-1.591, 4.593, 24.073], [-0.0, 3.674, 24.712], [0.0, 3.674, 21.483], [-1.591, 4.593, 27.302], [-1.591, 4.593, 29.254], [-0.0, 3.674, 29.893], [0.0, 3.674, 26.664], [3.182, 1.837, 16.94], [3.182, 1.837, 18.892], [4.773, 0.919, 19.531], [4.773, 0.919, 16.302], [3.182, 1.837, 22.121], [3.182, 1.837, 24.073], [4.773, 0.919, 24.712], [4.773, 0.919, 21.483], [3.182, 1.837, 27.302], [3.182, 1.837, 29.254], [4.773, 0.919, 29.893], [4.773, 0.919, 26.664], [1.591, 4.593, 16.94], [1.591, 4.593, 18.892], [3.182, 3.674, 19.531], [3.182, 3.674, 16.302], [1.591, 4.593, 22.121], [1.591, 4.593, 24.073], [3.182, 3.674, 24.712], [3.182, 3.674, 21.483], [1.591, 4.593, 27.302], [1.591, 4.593, 29.254], [3.182, 3.674, 29.893], [3.182, 3.674, 26.664]]}, "superlattice_after_relaxing": {"cell_A": [[6.364, 0.0, 0.0], [-3.182, 5.511, 0.0], [0.0, 0.0, 31.192]], "symbols": ["Al", "N", "Ga", "N", "Al", "N", "Ga", "N", "Al", "N", "In", "N", "Al", "N", "Ga", "N", "Al", "N", "Al", "N", "Ga", "N", "In", "N", "Al", "N", "Al", "N", "In", "N", "Ga", "N", "Al", "N", "Ga", "N", "Al", "N", "In", "N", "Al", "N", "Al", "N", "Al", "N", "Al", "N", "Ga", "N", "Ga", "N", "Ga", "N", "Ga", "N", "Ga", "N", "Ga", "N", "Ga", "N", "Ga", "N", "Ga", "N", "Ga", "N", "Ga", "N", "Ga", "N", "Ga", "N", "Ga", "N", "Ga", "N", "Ga", "N", "Ga", "N", "Ga", "N", "Ga", "N", "Ga", "N", "Ga", "N", "Ga", "N", "Ga", "N", "Ga", "N"], "positions_A": [[0.003, 1.826, 1.271], [-0.028, 1.719, 3.138], [1.576, 0.917, 3.85], [1.602, 0.935, 0.703], [0.0, 1.846, 6.473], [0.079, 1.881, 8.367], [1.581, 0.929, 9.105], [1.55, 0.898, 5.846], [-1.606, 4.615, 1.265], [-1.717, 4.645, 3.126], [-0.018, 3.68, 3.861], [0.007, 3.686, 0.746], [-1.61, 4.595, 6.498], [-1.615, 4.593, 8.438], [-0.029, 3.653, 9.152], [-0.128, 3.622, 5.971], [3.183, 1.846, 1.303], [3.21, 1.863, 3.218], [4.786, 0.941, 3.824], [4.766, 0.929, 0.709], [3.181, 1.866, 6.406], [3.076, 1.903, 8.367], [4.752, 0.969, 9.191], [4.817, 1.058, 5.731], [1.613, 4.615, 1.301], [1.712, 4.676, 3.196], [3.2, 3.693, 3.811], [3.18, 3.676, 0.709], [1.625, 4.609, 6.51], [1.582, 4.495, 8.614], [3.184, 3.655, 9.171], [3.321, 3.666, 5.705], [0.006, 1.812, 11.758], [-0.021, 1.704, 13.625], [1.583, 0.898, 14.313], [1.594, 0.917, 11.111], [-1.612, 4.591, 11.712], [-1.722, 4.618, 13.592], [-0.007, 3.669, 14.337], [-0.014, 3.653, 11.166], [3.166, 1.832, 11.787], [3.206, 1.85, 13.697], [4.784, 0.895, 14.269], [4.757, 0.918, 11.302], [1.603, 4.574, 11.743], [1.711, 4.637, 13.63], [3.179, 3.676, 14.291], [3.185, 3.644, 11.142], [-0.007, 1.798, 16.948], [-0.001, 1.813, 18.903], [1.598, 0.912, 19.539], [1.591, 0.901, 16.277], [0.004, 1.834, 22.137], [0.003, 1.836, 24.097], [1.592, 0.916, 24.742], [1.597, 0.914, 21.498], [0.002, 1.842, 27.345], [0.002, 1.846, 29.305], [1.599, 0.929, 29.938], [1.592, 0.92, 26.702], [-1.614, 4.585, 16.958], [-1.601, 4.586, 18.909], [0.004, 3.664, 19.516], [0.0, 3.661, 16.448], [-1.585, 4.586, 22.136], [-1.587, 4.591, 24.096], [0.002, 3.673, 24.742], [0.004, 3.668, 21.485], [-1.587, 4.595, 27.346], [-1.586, 4.597, 29.306], [0.006, 3.683, 29.959], [0.002, 3.677, 26.7], [3.195, 1.827, 16.89], [3.188, 1.828, 18.867], [4.771, 0.909, 19.546], [4.778, 0.902, 16.2], [3.185, 1.831, 22.148], [3.185, 1.835, 24.105], [4.777, 0.917, 24.741], [4.773, 0.913, 21.502], [3.185, 1.84, 27.336], [3.186, 1.844, 29.288], [4.77, 0.926, 29.942], [4.777, 0.921, 26.7], [1.617, 4.595, 16.939], [1.606, 4.59, 18.897], [3.183, 3.659, 19.546], [3.186, 3.666, 16.211], [1.592, 4.585, 22.139], [1.593, 4.591, 24.099], [3.185, 3.675, 24.742], [3.184, 3.665, 21.502], [1.593, 4.596, 27.342], [1.592, 4.599, 29.3], [3.181, 3.676, 29.942], [3.185, 3.679, 26.7]]}, "run_times": ["r²SCAN+rVV10 relaxation of a strained layer in VASP, 2 runs (4 to 32 atoms): 84 to 1,036 s each on 16 vCPUs (AMD EPYC, Intel Xeon).", "r²SCAN and HSE06 levels of a strained layer in VASP, 2 runs (4 to 32 atoms): 319 to 2,452 s each on 16 vCPUs (AMD EPYC).", "r²SCAN levels of a strained layer, without and with spin–orbit coupling, in VASP, 2 runs (4 to 32 atoms): 88 to 551 s each on 16 vCPUs (AMD EPYC).", "r²SCAN relaxation of the superlattice in VASP, 2 runs (96 atoms): 1,285 to 2,125 s each on 60 vCPUs (AMD EPYC, Intel Xeon)."]}